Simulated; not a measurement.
{"material": "amorphous Al₂O₃", "defect": "Ca in place of Al", "method": "These results are calculated by density functional theory, in the hybrid HSE06 unless a key names another functional. The film is modelled by 6 periodic cells, with no surface, which were chosen from 8 for a low energy and a wide gap. First the learned potential PET-MAD-S 1.6 quenched them from the melt at about 60 K/ps, with springs to keep hot anions from pairing. r²SCAN then aged each by keeping whichever of over 100 local disturbances lowered it, and r²SCAN+rVV10 relaxed it to zero stress. Plain r²SCAN then relaxed its atoms once more. Each site is a random Al atom of a cell. The film only relaxes about the defect, and isn't melted or annealed with it, so an impurity that was there during growth may be bonded otherwise. Our plane-wave PAW DFT code relaxed each charge at fixed volume and spin, first in r²SCAN (500 eV) from distorted starts and from the neighbouring charges' structures, and then in HSE06 (450 eV) from the best of those, at the k-point (¼, ¼, ¼), with Γ too for the band edges. Spin–orbit coupling and zero-point motion are left out. Charged cells have Kumagai and Oba's correction, and vertical levels that of Gake et al., both in our own code, with the film's dielectric constants from perturbation theory in r²SCAN, at Γ in one to three of its cells.", "known_error": "In our tests, mostly on vacancies, H and main-group guests in oxides and nitrides, a site's thermodynamic level in HSE06 moved by 0.05 eV in VASP at the same structures (root mean square), by 0.2 in a cell four times as large, and by 0.2 with 60% more starts, which moved a mean of six sites by 0.1. Most hardly moved, and a few by 1 eV or more. Those starts moved HSE06's vertical levels by 0.4 eV, and formation energies in both HSE06 and r²SCAN by 0.2, apart from two sites in Si₃N₄. Where we compared them, HSE06's gaps of such cells lay from about 1.5 eV under measured ones (SiO₂ and AlN) to about 1 over (Nb₂O₅), so whether a level near an edge is in a real film's gap isn't settled.", "check_against_measurements": "In HSE06, eleven vertical levels in amorphous oxides were 0.9 eV from measured absorption, photoemission and detrapping energies (root mean square), which misses our bar of 0.6, though an absorption also has the attraction that these leave out. The error in a change was 1.2 eV, against 2.1 for predicting none. HSE06's thermodynamic levels in two silicate glasses failed against redox potentials in melts: under 80% of pairs were in order, and changes were worse than predicting none. A melt compensates each charge and these cells don't, and the errors follow the defect's charge, by about 1 eV for each unit.", "definitions": "A level is the Fermi level at which two relaxed charges are equal in energy, whatever barrier lies between them. A vertical level keeps the atoms of its first charge, and has no attraction between electron and hole. Each method's edges are its own highest filled and lowest empty levels of the same cell with nothing added. They can be tail states, and they and the film's own traps can lie on the miscoordinated atoms that a fast quench leaves. U is the level at which a charge gains an electron less that at which it loses one. It is given only at sites where every carrier is on or beside the defect, and the spin on the Ca changes in both steps with no bond between anions made or broken, so its mean needn't be the difference of the mean levels. A carrier counts as spread if under about half of it lies in a sphere of 15 atoms' volume. So small a cell can't hold a shallow, hydrogen-like state. A state with no unpaired electron is spin-restricted. Each method has its own state of each charge, which is the lowest that it found, except that one with a spread carrier has to be 0.7 eV lower to count, and one with a carrier trapped elsewhere 0.5 eV. Charges that weren't tried can be lower, as the film itself can trap further carriers. A bond is any contact within 0.45 Å of the covalent radii's sum that no third atom bridges at over 80°. Formation energies have the Fermi level at the method's own valence edge, and exchange atoms with fcc Ca and fcc Al. They leave out what the glass itself gained, where undoing the defect shows a gain. If the Ca held all the change, its formal valence would be the charge plus 3.", "charges_tried": ["0", "−1"], "sites": 6, "levels": [{"charges": "0/−1", "above_valence_edge_in_hse06_ev": {"mean": 1.3, "standard_deviation": 0.35, "sites": 6}, "below_conduction_edge_in_hse06_ev": {"mean": 4.16, "standard_deviation": 0.21, "sites": 6}, "above_valence_edge_by_site_in_hse06_ev": [1.74, 1.58, 1.48, 1.1, 1.06, 0.83], "above_valence_edge_where_all_carriers_are_on_or_beside_the_defect_in_hse06_ev": {"mean": 1.61, "standard_deviation": 0.18, "sites": 2}, "above_valence_edge_in_r2scan_ev": {"mean": 0.52, "standard_deviation": 0.37, "sites": 6}, "notes_on_hse06": ["At 4 of the 6 sites a carrier lies mainly on the film's atoms beyond the defect's first neighbours at charge 0, in a trap that the film has anyway or that the defect made.", "At 2 of the 6 sites the spin changes on the atoms beside the Ca, and hardly on the Ca itself."]}], "vertical_levels": [{"from_charge": "0", "to_charge": "−1", "above_valence_edge_in_hse06_ev": {"mean": 3.58, "standard_deviation": 0.6, "sites": 2}, "below_conduction_edge_in_hse06_ev": {"mean": 2.01, "standard_deviation": 0.5, "sites": 2}, "above_valence_edge_by_site_in_hse06_ev": [4.01, null, 3.16, null, null, null], "notes_on_hse06": ["At 4 of the 6 sites there is no value, as a carrier lay away from the defect, the orbital nearest the gap wasn't the defect's, the changed state wasn't found on it, or a calculation failed. The mean leaves such sites out."]}], "states_in_hse06": [{"charge": "0", "sites_by_where_its_carriers_lie": {"some trapped elsewhere in the film": 4, "on or beside the defect": 2}, "sites_where_it_is_the_lowest_of_the_charges_tried_somewhere_in_the_gap": 6, "sites_by_unpaired_electrons": {"1": 6}, "sites_by_element_with_most_spin": {"O": 6}, "the_guests_spin_and_bonds_are_of": "the 2 of these sites with no carrier elsewhere", "spin_on_the_added_Ca_where_the_state_has_unpaired_electrons": {"mean": 0.01, "standard_deviation": 0.01, "sites": 2}, "bonds_of_the_added_Ca": {"O": {"mean_number": 5.5, "mean_length_angstrom": 2.24}}, "formation_energy_in_r2scan_ev": {"mean": 3.34, "standard_deviation": 1.1, "sites": 6}}, {"charge": "−1", "sites_where_it_is_the_lowest_of_the_charges_tried_somewhere_in_the_gap": 6, "sites_by_unpaired_electrons": {"0": 6}, "bonds_of_the_added_Ca": {"O": {"mean_number": 5.5, "mean_length_angstrom": 2.32}, "Al": {"mean_number": 0.2, "mean_length_angstrom": 3.41}}, "formation_energy_in_r2scan_ev": {"mean": 3.86, "standard_deviation": 1.39, "sites": 6}}], "film": {"cells": 6, "atoms_in_a_cell": {"Al": 44, "O": 66}, "atoms_of_all_its_cells_by_number_of_bonds_in_r2scan": {"Al": {"4": 123, "5": 122, "6": 19}, "O": {"2": 13, "3": 342, "4": 41}}, "density_in_r2scan_rvv10_g_per_cm3": 3.18, "static_dielectric_constant_in_r2scan": 7.95, "electronic_dielectric_constant_in_r2scan": 2.79, "gap_in_hse06_ev": 5.46, "gap_in_r2scan_ev": 4.36, "cells_found_to_trap_one_hole_stably_with_nothing_added_in_hse06": "6 of 6", "level_of_that_hole_above_valence_edge_in_hse06_ev": {"mean": 0.62, "standard_deviation": 0.25, "sites": 6}, "cells_found_to_trap_one_electron_stably_with_nothing_added_in_hse06": "0 of 6"}, "run_times": ["a batch of r²SCAN relaxations in our DFT code, 54 runs (110 atoms): 11 to 684 s each on 16 vCPUs (AMD EPYC).", "a batch of r²SCAN single points in our DFT code, 6 runs (110 atoms): 9 to 12 s each on 16 vCPUs (AMD EPYC).", "a batch of HSE06 relaxations in our DFT code, 25 runs (110 atoms): 51 to 1,384 s each on 16 vCPUs (AMD EPYC).", "a batch of HSE06 single points in our DFT code, 8 runs (110 atoms): 19 to 307 s each on 16 vCPUs (AMD EPYC)."]}